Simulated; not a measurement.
{"formula": "Bi2Se3", "space_group": "R-3m", "property": "Raman spectrum", "method": {"name": "harmonic modes at Γ, from force constants by displacements in r²SCAN+rVV10, and Born charges and Raman tensors by perturbation theory in r²SCAN, with Placzek's formula for a powder's areas at 532 nm and 300 K, off resonance", "program": "The DFT code, with our own scripts for the modes, their symmetries and their areas", "known_error": "In our tests on 40 insulators, half of 110 measured Raman lines were met within 1.4%, and nine in ten within 7%."}, "notes": ["Strongest means of largest area. Widths aren't calculated, and a narrow line may stand taller.", "The vibrations are calculated without spin–orbit coupling, which can shift them with such heavy atoms.", "The remaining notes are on the crystal's structure and ground state.", "Without spin–orbit coupling, the gap in r²SCAN+rVV10 of a compound of Pb, Bi or Po can be far wider than the real one, as it is in PbTe and Bi₂Te₃.", "With spin–orbit coupling a gap in r²SCAN+rVV10 is usually too narrow, so it needn't be nearer the real one than the gap without."], "caution": "Some of these results are doubtful; see the notes after them.", "structure": {"cell": {"a": 4.144, "c": 29.347}, "sites": [["Bi", "6c", 0, 0, 0.3992], ["Se", "3a", 0, 0, 0], ["Se", "6c", 0, 0, 0.2145]], "relaxed_in": "r²SCAN+rVV10", "starting_structure": "a measured one from the Crystallography Open Database"}, "values": {"lines_allowed_by_symmetry": 4, "strongest_line_cm-1": null, "strongest_line_percent_of_area": null, "strongest_line_efficiency_1e-9_per_cm_per_sr": null, "total_efficiency_1e-9_per_cm_per_sr": null, "lines": [{"frequency_cm-1": 40, "symmetry": "Eg", "area_percent_of_strongest": null, "kinetic_energy_and_motion": "Bi 84%, Se 16%"}, {"frequency_cm-1": 73, "symmetry": "A1g", "area_percent_of_strongest": null, "kinetic_energy_and_motion": "Bi 69%, Se 31%"}, {"frequency_cm-1": 137, "symmetry": "Eg", "area_percent_of_strongest": null, "kinetic_energy_and_motion": "Se 84%, Bi 16%"}, {"frequency_cm-1": 183, "symmetry": "A1g", "area_percent_of_strongest": null, "kinetic_energy_and_motion": "Se 69%, Bi 31%"}], "optical_modes_by_where_symmetry_allows_them": {"Raman": "2A1g + 2Eg", "infrared": "2A2u + 2Eu"}, "mean_electronic_permittivity": 15.8}, "measured": ["The measured highest Raman-active phonon that isn't an LO mode is 178 cm⁻¹, at 4 K, by Raman scattering, on a single crystal (Tian et al., Physical Review B, 2017).", "A measured frequency includes anharmonicity, which a harmonic one leaves out, and a mode that the measurement doesn't see can lie higher.", "Measured: electronic permittivity 29 (in the basal plane, 298 K, free-carrier (Drude) part separated, infrared reflectance oscillator fit).", "Measured: electronic permittivity 29 (single crystal, in the basal plane, infrared optics).", "Measured: electronic permittivity 29 (in the basal plane, 298 K, from oscillator fit, free-carrier term separated, infrared reflectance)."], "ground_state": {"method": "r²SCAN+rVV10", "program": "dft", "energy_above_hull_meV_per_atom": 0, "magnetic_order": "none"}, "notes_on_the_results": {"notes": ["In r²SCAN+rVV10 the least direct gap is only 0.62 eV, which is too small for us to rely on a response of third order.", "The program's own bound on the numerical error of the Raman tensors, in r²SCAN, stayed over a quarter of their largest entry on the meshes that were tried. That happens where the bands are light and the gap is narrow, and here the gap on the k-mesh is about 0.6 eV. So the lines' areas are unsettled, and nothing that rests on them counts as a value.", "Its lines under 50 cm⁻¹ aren't counted among the strongest, in the shares or in the efficiencies. They lie close to the laser's own line, and their areas go nearly as the inverse square of an unsure frequency. As calculated, and in percent of the strongest line above 50 cm⁻¹, the area is 19 at 40 cm⁻¹.", "This crystal's measured lines, matched by symmetry and order, are from Boulares et al. (arXiv:1709.05330; at 10 K) and as quoted by Boulares et al. (arXiv:1709.05330; at 15 K).", "By the unsettled areas, the line of largest area above 50 cm⁻¹, at 137 cm⁻¹ and of symmetry Eg, has an efficiency of 67749 × 10⁻⁹ per cm and steradian, and 43% of the area of all the lines above 50 cm⁻¹. Together, they have 159367 in the same unit.", "The line at 183 cm⁻¹ is 81% as strong as the strongest, so a small error could make them change places.", "The Raman tensors hadn't settled with the k-points and the real-space grids. The DFT code bounds their error by 124% of the largest entry, and a strength goes as their square.", "With a least direct gap of only 0.62 eV in r²SCAN+rVV10, the Raman strengths are rough, and in our test a gap of 1.2 eV gave ZnO the wrong strongest line. They grow fast as a gap narrows, so any error in the gap shows in them, and a laser of 2.33 eV that is near the real gap, or above it, gives other strengths, by resonance.", "A separate calculation of its harmonic spectrum, by frozen waves, found no imaginary mode at its own wavevectors."]}, "run_times": {"this_property": ["r²SCAN+rVV10 finite-difference Γ-point phonons with their ground state (5 atoms, 338 k-points): 70 s on 16 vCPUs (AMD EPYC).", "r²SCAN DFPT permittivity and Born charges with their ground state (5 atoms, 338 k-points, 3,136-point k-mesh for the field's response in a reduced basis): 23 min on 16 vCPUs (Intel Xeon).", "r²SCAN DFPT Raman tensors and χ⁽²⁾ with their ground state, 2 runs (5 atoms, 12×12×12 k-mesh for the field's response in a reduced basis): 38 min (8×8×8 k-mesh) and 76 min (6×6×6 k-mesh) on 16 vCPUs (AMD EPYC).", "Together these used 37 vCPU-hours."]}}